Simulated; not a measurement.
{"guest": "Ni", "face": "NbSi₂(10-12)", "about": "Ni in place of Nb, from the face inwards. That bears on whether it gathers at the face of a growing film of NbSi2, or is buried in it. The face was cut from the crystal with a = 4.81, c = 6.61 Å, with Si outermost.", "method": "Plane-wave PAW DFT in VASP 6.6.1, with its usual datasets at 450 eV. rev-vdW-DF2 made the structures, from the proposals of the learned potential PET-MAD. RPBE, BEEF-vdW and r²SCAN+rVV10 are single points on those, with all lengths scaled to each one's own lattice. The face is an ideal one, in a small cell with no other defect, and energies are electronic unless they say otherwise. The slab is Nb24Si52, 10.2 Å thick with its lowest 24 atoms held, in a cell of 1.02 nm² by 23.9 Å. Its k-mesh is 2×2 shifted for structures and 4×3 shifted for energies, which are extrapolated from a Gaussian smearing of 0.2 eV, and have a dipole correction. The slab's runs have no spin, and each state was tested for a magnet from one start in rev-vdW-DF2. As the clean slab relaxed, an atom moved by 0.39 Å from the ideal cut. Against rev-vdW-DF2's, lengths are +0.5% in RPBE, +0.0% in BEEF-vdW, -0.4% in r²SCAN+rVV10. The guest is counted from ferromagnetic solid Ni, and the atom that it replaces from solid Nb, which needn't be in equilibrium with this compound.", "search": "One Nb atom was replaced in each of 4 of its planes. At each site, PET-MAD relaxed 32 starts up to 1.5 Å off the site, and DFT the lowest one or two that stayed within 2.4 Å of it and left the other atoms on theirs. Any structure in which whole planes of the film had slid was set aside, even if lower, since these values are for the unfaulted film. The guest may be lower between the atoms, on top of the face, or where a neighbour has filled the site, none of which is sought here, and nor is any barrier.", "known_errors": ["Our check against measurements, mostly quoted ones, had only lone atoms in pure metals, with no halogen and only two on a lattice site. It added the interstitials' zero-point energies. For the deepest H's energy against the enthalpy of solution in the bulk, in 14 cases (H), rev-vdW-DF2 was off by a mean 0.11 eV (24% of their mean size), and by 21% in the changes between them, which met our mark. The first figure is 42% in RPBE, 52% in BEEF-vdW and 23% in r²SCAN+rVV10. For the face's state against the deepest, beside the enthalpy of segregation, in 15 cases (C, S, Si and H), rev-vdW-DF2 was off by a mean 0.29 eV (23% of their mean size), and by 56% in the changes between them, which missed our mark. The first figure is 25% in RPBE, 25% in BEEF-vdW and 30% in r²SCAN+rVV10. Those on a lattice site were off by 0.70 eV (50%) and 0.75 eV (79%), against measurements that we had marked beforehand as weak.", "In random samples, the differences between a case's states and tops moved by a mean 0.01 eV (1% of their mean size) and at most 0.10 eV, in 174 cases, with two more k-points each way in rev-vdW-DF2. Lone atoms' formation energies then moved by a mean 0.01 eV (1% of their mean size) and at most 0.14 eV, in 171 cases. The Bader charges' grid wasn't tested.", "Our DFT code, a second code with its own datasets, differed on the energies between states and tops by a mean 0.02 eV (1% of their mean size) and at most 0.14 eV, in 122 cases, and in r²SCAN+rVV10 by a mean 0.02 eV (1% of their mean size) and at most 0.15 eV, in 122 cases. It didn't repeat the formation energies.", "On lattice sites, a larger slab moved those differences in rev-vdW-DF2 by a mean 0.11 eV (13% of their mean size) and at most 0.53 eV, in 18 cases, and the formation energies by a mean 0.09 eV (5% of their mean size) and at most 0.59 eV, in 20 cases.", "Between the atoms, a larger slab moved those differences in rev-vdW-DF2 by a mean 0.08 eV (4% of their mean size) and at most 0.37 eV, in 9 cases, and the formation energies by a mean 0.05 eV (4% of their mean size) and at most 0.20 eV, in 9 cases.", "With three times the starts, on the same potential, 1 of 119 states and 1 of 15 tops were new or over 0.05 eV lower."], "sites": [{"site_under_the_outermost_atoms_Å": 0.7, "the_guest_lies": "in the site", "formation_energy_eV": {"rev-vdW-DF2": 0.79, "RPBE": 0.75, "BEEF-vdW": 0.7, "r²SCAN+rVV10": 0.93, "range": "0.23 eV, 29% of their mean size", "signs": "agree"}, "energy_over_that_at_4.1_Å_eV": {"rev-vdW-DF2": -1.57, "RPBE": -1.52, "BEEF-vdW": -1.65, "r²SCAN+rVV10": -1.74, "range": "0.22 eV, 14% of their mean size", "signs": "agree"}, "in_rev-vdW-DF2": {"move_off_the_site_Å": 0.38, "height_over_the_clean_face's_outermost_atoms_Å": -1.12, "nearest_neighbours_Å": {"Si": [2.3, 2.36, 2.5, 2.66, 2.68, 2.73, 2.78, 2.8]}, "bader_charge_e": -0.33, "largest_move_of_a_film_atom_Å": 0.78, "it_and_its_neighbours_Å": "Ni 0.00 0.00 -1.12; Si -1.26 -0.74 -2.90; Si 1.14 -1.88 -1.95; Si -0.19 2.14 -2.41; Si -2.30 -0.84 -0.08; Si 2.29 -0.86 -0.03; Si 2.46 1.10 -1.52; Si -2.48 1.19 -1.50; Si 0.94 2.50 -0.28"}}, {"site_under_the_outermost_atoms_Å": 1.2, "the_guest_lies": "in the site", "formation_energy_eV": {"rev-vdW-DF2": 0.91, "RPBE": 0.9, "BEEF-vdW": 0.89, "r²SCAN+rVV10": 1.12, "range": "0.23 eV, 24% of their mean size", "signs": "agree"}, "energy_over_that_at_4.1_Å_eV": {"rev-vdW-DF2": -1.45, "RPBE": -1.37, "BEEF-vdW": -1.46, "r²SCAN+rVV10": -1.54, "range": "0.17 eV, 12% of their mean size", "signs": "agree"}, "in_rev-vdW-DF2": {"move_off_the_site_Å": 0.45, "height_over_the_clean_face's_outermost_atoms_Å": -1.56, "nearest_neighbours_Å": {"Si": [2.39, 2.4, 2.43, 2.5, 2.51, 2.58, 2.76], "Nb": [2.86]}, "bader_charge_e": -0.37, "largest_move_of_a_film_atom_Å": 0.73, "it_and_its_neighbours_Å": "Ni 0.00 0.00 -1.56; Si 1.44 -0.99 -3.19; Si -0.94 -2.03 -2.40; Si -2.19 0.94 -2.03; Si -2.02 -1.00 -0.46; Si 0.20 2.10 -2.91; Si -0.91 1.88 -0.04; Si 2.61 0.84 -1.87; Nb -1.01 0.13 -4.23"}}, {"site_under_the_outermost_atoms_Å": 3.3, "the_guest_lies": "in the site", "formation_energy_eV": {"rev-vdW-DF2": 1.77, "RPBE": 1.7, "BEEF-vdW": 1.76, "r²SCAN+rVV10": 2.01, "range": "0.31 eV, 17% of their mean size", "signs": "agree"}, "energy_over_that_at_4.1_Å_eV": {"rev-vdW-DF2": -0.59, "RPBE": -0.57, "BEEF-vdW": -0.59, "r²SCAN+rVV10": -0.65, "range": "0.08 eV, 13% of their mean size", "signs": "agree"}, "in_rev-vdW-DF2": {"move_off_the_site_Å": 0.3, "height_over_the_clean_face's_outermost_atoms_Å": -3.54, "nearest_neighbours_Å": {"Si": [2.42, 2.48, 2.5, 2.52, 2.57, 2.63, 2.74, 2.86]}, "bader_charge_e": -0.25, "largest_move_of_a_film_atom_Å": 0.43, "it_and_its_neighbours_Å": "Ni 0.00 0.00 -3.54; Si -1.18 -0.92 -5.45; Si -0.05 2.02 -4.99; Si 0.03 0.09 -1.05; Si 1.10 -2.03 -4.54; Si -0.04 2.26 -2.33; Si -2.36 0.98 -4.13; Si 2.47 1.01 -4.16; Si 2.32 -1.23 -2.41"}}, {"site_under_the_outermost_atoms_Å": 4.1, "the_guest_lies": "in the site", "formation_energy_eV": {"rev-vdW-DF2": 2.36, "RPBE": 2.27, "BEEF-vdW": 2.35, "r²SCAN+rVV10": 2.66, "range": "0.39 eV, 16% of their mean size", "signs": "agree"}, "in_rev-vdW-DF2": {"move_off_the_site_Å": 0.19, "height_over_the_clean_face's_outermost_atoms_Å": -4.25, "nearest_neighbours_Å": {"Si": [2.54, 2.54, 2.59, 2.6, 2.66, 2.67, 2.75, 2.84, 3.05]}, "bader_charge_e": -0.16, "largest_move_of_a_film_atom_Å": 0.14, "it_and_its_neighbours_Å": "Ni 0.00 0.00 -4.25; Si 0.10 -0.44 -6.75; Si 1.18 1.81 -2.92; Si 0.07 2.01 -5.87; Si -1.12 0.67 -2.00; Si -0.01 -2.56 -4.97; Si 2.38 0.94 -5.01; Si -2.45 0.99 -5.03; Si -2.36 -1.25 -3.29; Si 2.58 -1.29 -3.23"}}], "run_times": ["rev-vdW-DF2 single points on a crystal at several volumes in VASP, 3 runs (1 to 9 atoms): 356 to 774 s each on 16 vCPUs (AMD EPYC).", "RPBE single points on a crystal at several volumes in VASP, 3 runs (1 to 9 atoms): 25 to 153 s each on 16 vCPUs (AMD EPYC, Intel Xeon).", "BEEF-vdW single points on a crystal at several volumes in VASP, 3 runs (1 to 9 atoms): 380 to 795 s each on 16 vCPUs (AMD EPYC).", "r²SCAN+rVV10 single points on a crystal at several volumes in VASP, 3 runs (1 to 9 atoms): 96 to 637 s each on 16 vCPUs (AMD EPYC).", "a search with the learned potential PET-MAD, 5 runs (76 atoms): 59 to 73 s each on 16 vCPUs (AMD EPYC, Intel Xeon).", "rev-vdW-DF2 relaxation of a slab in VASP, with the learned potential PET-MAD choosing the steps, 8 runs (76 atoms): 799 to 1,426 s each on 16 vCPUs (AMD EPYC, Intel Xeon).", "rev-vdW-DF2 single point on a slab in VASP, with Bader's charges by critic2, 5 runs (76 atoms): 550 to 996 s each on 16 vCPUs (AMD EPYC, Intel Xeon).", "RPBE, BEEF-vdW and r²SCAN+rVV10 single points on a slab in VASP, 5 runs (76 atoms): 3,620 to 5,394 s each on 16 vCPUs (AMD EPYC, Intel Xeon).", "rev-vdW-DF2 test for spin in VASP, 5 runs (76 atoms): 854 to 2,509 s each on 16 vCPUs (AMD EPYC, Intel Xeon)."]}